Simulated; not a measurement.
{"molecule": "PdI", "what": "How palladium monoiodide ionises, takes up an electron and breaks into ions, in the gas", "formula": "IPd", "about": "Each species is calculated as one molecule in vacuum, in its lowest form found. Molecules are chosen to fill series, and some have never been made.", "series": ["The ions of MI, in the gas", "The ions of PdX, in the gas", "Ions by the loss of I from MI, in the gas", "Ions by the loss of X from PdX, in the gas"], "method": {"program": "PySCF 2.15.1, with density fitting. Our own code converges most of its orbitals, by direct minimisation, moves the atoms, and does some of its sums in a faster order.", "structures": "Relaxed in ωB97X-D3(BJ) and def2-TZVP (def2-SVP on C and H past 12 atoms), with core potentials beyond Kr, and with diffuse s and p functions for an anion. Differences of its forces gave the harmonic vibrations. Hirshfeld's charges and spins rest on spherical, spin-restricted Hartree–Fock atoms in their ground configurations, with fractional fillings.", "search": "A neutral's shapes, conformers and spins were searched with the learned potential OrbMol-v2, and then with DFT. Each ion was relaxed in its likely spins, first in def2-SVP, from the neutral's structure, from forms that the potential proposed and, with up to 8 atoms, from stretched and bent ones. It's the lowest form that any start reached, even if its bonds changed. Other isomers weren't searched for, and may lie lower.", "energies": "Differences of single points on those structures, with all electrons and scalar relativity (X2C), in x2c-TZVPPall with diffuse s, p and d functions (on H, x2c-TZVPall with a diffuse s). Each electronic state is the lowest found in ωB97X-D3(BJ), and the other methods start from it. Open shells are unrestricted, and so is a singlet where that was found to lower it. The main method is ωB97M-V, whose VV10 term is added after convergence, and B2GP-PLYP is a double hybrid. Each species has the spin that is lowest in ωB97M-V, unless all three other functionals put another lower. PBE0, and r²SCAN more so, tend to spread a hole or an extra electron too widely, which makes such ions too stable. An anion counts only if it holds its electron, in ωB97M-V and at its own structure, since the energy of one that doesn't depends on the basis.", "CCSD(T)": "On BHandHLYP's determinant of the same state, in x2c-QZVPPall with diffuse s to f functions (on H, x2c-TZVPPall with diffuse s and p). The empty orbitals are cut to the natural ones with fillings over about 10⁻⁴, and MP2 adds the rest. The valence is correlated, with the outer core of groups 1 to 12 and the filled d shell of groups 13 and 14. It isn't extrapolated to a complete basis.", "shared_terms": "Every method's value includes the same spin–orbit shift, from two-component X2C with Boettger's screening, in a split-valence basis, with 30% exact and 70% non-collinear Slater exchange, whose spin part is scaled where a transition metal's spin would otherwise change. In tests that scaling itself lowered a state by up to 0.14 eV (2% of an ionisation energy), and which states had it isn't recorded. The shift can also miss much of a degenerate level's lowering, which matters most in small radicals of heavy metals. Adiabatic values and thresholds are for 0 K, with the same unscaled zero-point energies. Vertical ones have none. An affinity is positive where the anion lies below the neutral.", "neutrals_whose_search_was_refined_in_PBE0-D3(BJ)_in_dft": ["PdI"]}, "checks_against_measurements": ["On 24 measured vertical ionisation energies of transition metals' compounds (d⁰ and d¹⁰ halides and oxides, metallocenes and two carbonyls), ωB97M-V is off by a mean of 0.22 eV (2.3%), which passes the limit of 5% that was set beforehand, as do its trends. It had no case like this one, so this counts as unchecked.", "On 23 measured adiabatic ionisation energies of transition metals' compounds (small oxides, carbonyls, Cp compounds and three monofluorides), ωB97M-V is off by a mean of 0.22 eV (2.9%), which passes the limit of 5% that was set beforehand, as do its trends. It had no case like this one, so this counts as unchecked.", "On 36 measured adiabatic electron affinities of transition metals' compounds (mostly oxides and carbonyls, with only two halides), ωB97M-V is off by a mean of 0.20 eV (9.8%), which passes the limit of 12% that was set beforehand, as do its trends. It had no case like this one, so this counts as unchecked.", "On 14 measured vertical detachment energies (two thirds of them of metal halides' closed-shell anions), ωB97M-V is off by a mean of 0.13 eV (2.7%), but that is too few to judge. It gave no value for 1 more. Its mean signed error is -2.0%, and its largest is 0.22 eV. Its differences between related molecules are 17% off, and 5 of the 5 that are clearly not zero have the right sign. The other methods' mean errors are PBE0-D3(BJ) 11.1% on 14, r²SCAN-D4 15.0% on 14, B2GP-PLYP-D3(BJ) 5.4% on 14, CCSD(T) 1.2% on 14.", "On 16 measured thresholds of dissociative ionisation (of halomethanes, three hydrides and three carbonyls), ωB97M-V is off by a mean of 0.25 eV (2.1%), which passes the limit of 3% that was set beforehand, as do its trends. It had no case like this one, so this counts as unchecked.", "Vertical affinities and the other thresholds have no check of their own."], "check_of_the_search": "120 of these molecules, of up to 25 atoms, were drawn at random and calculated again from other starts, with twice the search. Of 63 main-group ones, 59 kept their ionisation energies and adiabatic affinity within 0.05 eV (about 0.5% of an ionisation energy), and in 1 a value changed by over 0.2 eV or only one search found the ion. Of 57 with a transition metal, 54 kept their ionisation energies and adiabatic affinity within 0.05 eV (about 0.5% of an ionisation energy), and in none a value changed by over 0.2 eV or only one search found the ion.", "check_in_a_second_code": "Psi4 1.11 repeated ωB97M-V's single points for 56 small molecules drawn at random, from its own first guess and with no search for the electronic state. Of 99 adiabatic ionisation energies and affinities, 88 agree within 0.02 eV (about 0.2% of an ionisation energy, or 1% of an affinity), and 9 differ by over 0.1 eV. In 8 of those Psi4's total energies are the higher, as they would be if it stopped in a higher state. The median difference is 0.3 meV. ", "doubts": ["ωB97X-D3(BJ)'s bonds from iodine to heavy atoms are often 1 to 2% shorter than PBE0-D3(BJ)'s, and probably too short and stiff. We estimate that this lowers every method's vertical affinity and detachment energy by about 0.05 eV for each iodine, and by up to 0.3 eV (10 to 17%) in SnI4.", "Some of these results are doubtful; see the notes after them."], "ionisation": {"vertical_ionisation_energy": {"eV": {"ωB97M-V": 8.66, "PBE0-D3(BJ)": 8.68, "r²SCAN-D4": 8.62, "B2GP-PLYP-D3(BJ)": 8.69, "CCSD(T)": 8.68}, "agreement": "They agree on its sign, and span 0.07 eV (1% of ωB97M-V's).", "of_which_eV": {"spin–orbit": -0.19}}, "adiabatic_ionisation_energy": {"eV": {"ωB97M-V": 8.65, "PBE0-D3(BJ)": 8.67, "r²SCAN-D4": 8.62, "B2GP-PLYP-D3(BJ)": 8.68, "CCSD(T)": 8.67}, "agreement": "They agree on its sign, and span 0.06 eV (1% of ωB97M-V's).", "of_which_eV": {"zero-point": 0.0, "spin–orbit": -0.2}}, "the_ion's_relaxation_from_the_neutral's_structure_in_ωB97M-V_eV": 0.0, "the_orbital_that_is_emptied_in_ωB97M-V": {"percent_on": {"I 5p": 92, "Pd 4d": 8}, "rms_radius_Å": 1.6, "without_that_electron_it_is_a": "triplet"}}, "attachment": {"vertical_electron_affinity": {"eV": {"ωB97M-V": 2.17, "PBE0-D3(BJ)": 2.13, "r²SCAN-D4": 2.2, "B2GP-PLYP-D3(BJ)": 2.36, "CCSD(T)": 2.32}, "agreement": "They agree on its sign, and span 0.23 eV (11% of ωB97M-V's).", "of_which_eV": {"spin–orbit": -0.14}}, "adiabatic_electron_affinity": {"eV": {"ωB97M-V": 2.18, "PBE0-D3(BJ)": 2.14, "r²SCAN-D4": 2.2, "B2GP-PLYP-D3(BJ)": 2.36, "CCSD(T)": 2.32}, "agreement": "They agree on its sign, and span 0.22 eV (10% of ωB97M-V's).", "of_which_eV": {"zero-point": 0.0, "spin–orbit": -0.14}}, "anion's_vertical_detachment_energy": {"eV": {"ωB97M-V": 2.19, "PBE0-D3(BJ)": 2.15, "r²SCAN-D4": 2.21, "B2GP-PLYP-D3(BJ)": 2.37, "CCSD(T)": 2.33}, "agreement": "They agree on its sign, and span 0.22 eV (10% of ωB97M-V's).", "of_which_eV": {"spin–orbit": -0.13}}, "the_ion's_relaxation_from_the_neutral's_structure_in_ωB97M-V_eV": -0.01, "the_extra_electron's_orbital_in_the_relaxed_anion_in_ωB97M-V": {"percent_on": {"Pd 4d": 67, "I 5p": 21, "Pd 5s": 8, "beyond the free atoms' filled and partly filled shells": 4}, "rms_radius_Å": 1.6, "without_that_electron_it_is_a": "doublet"}}, "breaking": {"a_threshold_is": "The least energy that an electron has to bring, for two parts at rest in their lowest forms. An ion can appear later than that, since no barrier or rate of breaking is calculated, and attachment happens only at the molecule's resonances, which aren't calculated either. A negative threshold means that the step gives out energy. To break a bond into neutrals or an ion pair, an electron usually has to excite the molecule first, which can take several eV more than the energy given. Only the breaks that are listed were calculated, and another, such as one within a ligand or the loss of H2 or HX, may need less.", "breaks": [{"parts": [{"species": "Pd", "name": "palladium atom", "spins": {"Pd": "singlet", "Pd⁺": "doublet", "Pd⁻": "doublet"}, "in_ωB97M-V_eV": {"adiabatic ionisation energy": 8.28, "adiabatic electron affinity": 0.2}}, {"species": "I", "name": "iodine atom", "spins": {"I": "doublet", "I⁺": "triplet", "I⁻": "singlet"}, "in_ωB97M-V_eV": {"adiabatic ionisation energy": 10.32, "adiabatic electron affinity": 2.92}}], "thresholds": [{"bond dissociation energy at 0 K": "PdI → Pd + I", "eV": {"ωB97M-V": 1.88, "PBE0-D3(BJ)": 2.2, "r²SCAN-D4": 2.42, "B2GP-PLYP-D3(BJ)": 1.99, "CCSD(T)": 2.04}, "agreement": "They agree on its sign, and span 0.54 eV (29% of ωB97M-V's).", "of_which_eV": {"zero-point": -0.01, "spin–orbit": -0.14}}, {"dissociative ionisation": "e⁻ + PdI → Pd⁺ + I + 2 e⁻", "eV": {"ωB97M-V": 10.17, "PBE0-D3(BJ)": 10.48, "r²SCAN-D4": 10.74, "B2GP-PLYP-D3(BJ)": 10.3, "CCSD(T)": 10.27}, "agreement": "They agree on its sign, and span 0.57 eV (6% of ωB97M-V's).", "of_which_eV": {"zero-point": -0.01, "spin–orbit": -0.3}, "dissociation_energy_of_PdI⁺_into_these_in_ωB97M-V_eV": 1.52}, {"dissociative ionisation": "e⁻ + PdI → Pd + I⁺ + 2 e⁻", "eV": {"ωB97M-V": 12.21, "PBE0-D3(BJ)": 12.56, "r²SCAN-D4": 12.8, "B2GP-PLYP-D3(BJ)": 12.25, "CCSD(T)": 12.3}, "agreement": "They agree on its sign, and span 0.59 eV (5% of ωB97M-V's).", "of_which_eV": {"zero-point": -0.01, "spin–orbit": -0.35}, "dissociation_energy_of_PdI⁺_into_these_in_ωB97M-V_eV": 3.56}, {"dissociative attachment": "e⁻ + PdI → Pd⁻ + I", "eV": {"ωB97M-V": 1.68, "PBE0-D3(BJ)": 1.62, "r²SCAN-D4": 1.64, "B2GP-PLYP-D3(BJ)": 1.54, "CCSD(T)": 1.49}, "agreement": "They agree on its sign, and span 0.19 eV (11% of ωB97M-V's).", "of_which_eV": {"zero-point": -0.01, "spin–orbit": -0.15}, "dissociation_energy_of_PdI⁻_into_these_in_ωB97M-V_eV": 3.87}, {"dissociative attachment": "e⁻ + PdI → Pd + I⁻", "eV": {"ωB97M-V": -1.04, "PBE0-D3(BJ)": -0.77, "r²SCAN-D4": -0.58, "B2GP-PLYP-D3(BJ)": -0.93, "CCSD(T)": -0.9}, "agreement": "They agree on its sign, and span 0.46 eV (44% of ωB97M-V's).", "of_which_eV": {"zero-point": -0.01, "spin–orbit": 0.16}, "dissociation_energy_of_PdI⁻_into_these_in_ωB97M-V_eV": 1.14}, {"ion pair": "e⁻ + PdI → Pd⁺ + I⁻ + e⁻", "eV": {"ωB97M-V": 7.24, "PBE0-D3(BJ)": 7.51, "r²SCAN-D4": 7.74, "B2GP-PLYP-D3(BJ)": 7.39, "CCSD(T)": 7.33}, "agreement": "They agree on its sign, and span 0.50 eV (7% of ωB97M-V's).", "of_which_eV": {"zero-point": -0.01, "spin–orbit": 0.01}}]}], "notes": ["In ωB97M-V the lowest dissociative ionisation here is e⁻ + PdI → Pd⁺ + I + 2 e⁻, at 10.17 eV. It's the lowest in the other methods too.", "In ωB97M-V the lowest dissociative attachment here is e⁻ + PdI → Pd + I⁻, at -1.04 eV. It's the lowest in the other methods too."]}, "structures": [{"species": "PdI", "spin": "doublet", "⟨S²⟩_in_ωB97M-V": 0.75, "in_ωB97X-D3(BJ)": {"parts": [{"part": "Pd", "count": 1, "Hirshfeld_charge_e": 0.42, "Hirshfeld_spin": 0.83}, {"part": "I", "count": 1, "distances_Å": {"Pd–I": 2.515}, "Hirshfeld_charge_e": -0.42, "Hirshfeld_spin": 0.17}], "zero_point_energy_eV": 0.014, "harmonic_wavenumbers_cm⁻¹": "224", "atoms_Å": "Pd 0.000 0.000 0.000; I -2.102 0.572 1.258"}}, {"species": "PdI⁺", "spin": "triplet", "⟨S²⟩_in_ωB97M-V": 2.0, "spins_relaxed": ["singlet", "triplet"], "electronic_energies_of_other_low_spins_over_this_one_eV": {"singlet": {"ωB97M-V": 0.07, "PBE0-D3(BJ)": 0.1, "r²SCAN-D4": 0.11, "B2GP-PLYP-D3(BJ)": 0.08, "note": "This is a mixture of spins (⟨S²⟩ is 1.00 in ωB97M-V), so the pure singlet's gap may differ much. It's probably about twice as large."}}, "starts_relaxed": {"by DFT": 8}, "in_ωB97X-D3(BJ)": {"parts": [{"part": "Pd", "count": 1, "Hirshfeld_charge_e": 0.7, "Hirshfeld_spin": 0.97}, {"part": "I", "count": 1, "distances_Å": {"Pd–I": 2.531}, "Hirshfeld_charge_e": 0.3, "Hirshfeld_spin": 1.03}], "zero_point_energy_eV": 0.011, "harmonic_wavenumbers_cm⁻¹": "183", "atoms_Å": "Pd 0.000 0.000 0.000; I -2.118 0.621 1.240"}}, {"species": "PdI⁻", "spin": "singlet", "spins_relaxed": ["singlet", "triplet"], "starts_relaxed": {"by DFT": 5}, "in_ωB97X-D3(BJ)": {"parts": [{"part": "Pd", "count": 1, "Hirshfeld_charge_e": -0.21}, {"part": "I", "count": 1, "distances_Å": {"Pd–I": 2.544}, "Hirshfeld_charge_e": -0.79}], "zero_point_energy_eV": 0.011, "harmonic_wavenumbers_cm⁻¹": "179", "atoms_Å": "Pd 0.000 0.000 0.000; I -2.128 0.624 1.246"}}], "notes_on_the_results": {"doubts": ["The spin–orbit shift, which is only rough for a transition metal's ions, is 0.35 eV for e⁻ + PdI → Pd + I⁺ + 2 e⁻ (and over 0.1 eV for the anion's vertical detachment energy, the adiabatic electron affinity, the vertical electron affinity, the vertical ionisation energy, the adiabatic ionisation energy and 4 more thresholds).", "The singlet of PdI⁺ lies too close to its triplet to be sure of its spin."]}, "run_times": ["ωB97X-D3(BJ) relaxations of a neutral species, with its vibrations, and its single points in four functionals and with spin–orbit coupling, and its ions at that structure, its Hartree–Fock orbitals and its dipole in small fields, in PySCF, 3 runs (1 to 2 atoms): 43 to 346 s each on 4 vCPUs (AMD EPYC).", "CCSD(T) in a quadruple-zeta basis, in PySCF, 3 runs (2 atoms): 67 to 173 s each on 8 vCPUs (AMD EPYC).", "ωB97X-D3(BJ) relaxations of a cation, with its vibrations, and its single points in four functionals and with spin–orbit coupling, in PySCF, 3 runs (1 to 2 atoms): 54 to 304 s each on 4 vCPUs (AMD EPYC).", "ωB97X-D3(BJ) relaxations of an anion, with its vibrations, and its single points in four functionals and with spin–orbit coupling, in PySCF, 3 runs (1 to 2 atoms): 39 to 255 s each on 4 vCPUs (AMD EPYC).", "CCSD(T) in a quadruple-zeta basis, in PySCF, 6 runs (1 atoms): 11 to 45 s each on 4 vCPUs (AMD EPYC)."]}